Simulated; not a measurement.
{"formula": "Sb2Se3", "space_group": "Pnma", "property": "sound speeds, the Debye temperature, and rough estimates of the thermal conductivity", "method": {"name": "Christoffel's equation for sound, starting from the crystal as relaxed in vdW-DF-cx", "program": "VASP 6.6.1", "run_in": "vdW-DF-cx", "by_quantity": ["Debye temperature, longitudinal speed of sound, transverse speed of sound: vdW-DF-cx, from the elastic constants"], "in_general": "The elastic constants, from strained cells in the ground state's own method, give the speeds and the Debye temperature. Cahill's model gives the conductivity of a glass, and Slack's formula a rough one for the crystal, with no scattering calculated and the anharmonicity guessed from Poisson's ratio. In our test on 51 measured crystals, with r²SCAN's elastic constants, Slack's was typically off by a factor of 2.6, either way. The ground state's own program gives the stresses. Our own scripts fit the elastic constants to them, and apply the published formulas."}, "structure": {"cell": {"a": 11.736, "b": 3.994, "c": 11.387}, "sites": [["Sb", "4c", 0.0204, 0.25, 0.1704], ["Sb", "4c", 0.3494, 0.25, 0.9598], ["Se", "4c", 0.0554, 0.25, 0.6325], ["Se", "4c", 0.2154, 0.25, 0.3013], ["Se", "4c", 0.3708, 0.25, 0.5533]], "relaxed_in": "vdW-DF-cx", "starting_structure": "a measured one from the Crystallography Open Database"}, "values": {"longitudinal_sound_speed_of_a_polycrystal_in_km/s": 2.94, "shear_sound_speed_of_a_polycrystal_in_km/s": 1.62, "Debye_mean_of_the_sound_speeds_in_km/s": 1.76, "highest_sound_speed_in_any_direction_in_km/s": 3.65, "lowest_sound_speed_in_any_direction_in_km/s": 1.07, "acoustic_impedance_of_a_polycrystal_in_MRayl": 17.6, "Debye_temperature_from_the_elastic_constants_in_K": 176, "least_lattice_thermal_conductivity_at_300_K_by_Cahill's_model_in_W/(m_K)": 0.38, "lattice_thermal_conductivity_at_300_K_by_Slack's_formula_in_W/(m_K)": 0.8}, "notes_on_the_results": {"notes": ["Sound, from the elastic constants by VASP's vdW-DF-cx: in a polycrystal 2.94 km/s lengthwise and 1.62 in shear, from a bulk modulus of 30.9 GPa, a shear modulus of 15.7 GPa and a density of 5.98 g/cm³. Its acoustic impedance is 17.6 MRayl.", "The three waves' speeds in km/s are 2.43, 1.80 and 1.07 along a; 3.65, 2.04 and 1.07 along b; 3.10, 2.04 and 1.80 along c. Over all directions they range from 1.07 to 3.65.", "Debye temperature: 176 K, from a mean speed of 1.76 km/s, which is over the single crystal's directions and weights the slowest waves most.", "Cahill's model gives 0.38 W/(m K) at 300 K for the conductivity that its lattice would have as a glass, which is roughly the least that it could have.", "Slack's formula gives 0.79 W/(m K) at 300 K, for 20 atoms in the primitive cell and a Grüneisen parameter of 1.67, which is only guessed from Poisson's ratio, 0.28. No scattering of phonons was calculated."]}, "run_times": {"this_calculation": ["The learned potential PET-OMat, finite-difference Hessian to precondition DFT's relaxation, 7 runs (20 atoms): 9 to 13 s each on 4 vCPUs (AMD EPYC), summing to 82 s.", "VASP, vdW-DF-cx relaxation in a fixed cell for the elastic constants, 7 runs (20 atoms, 108 k-points): from 11 min (4 steps) to 35 min (8 steps) on 32 vCPUs, summing to 2.1 h.", "VASP, vdW-DF-cx single point for the elastic constants (20 atoms, 108 k-points): 3.9 min on 32 vCPUs (AMD EPYC).", "Together these used 69 vCPU-hours."]}}